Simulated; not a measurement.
{"material": "amorphous Si₈₄B₁₆ oxynitride with 74% N", "family": "silicate glasses and oxynitrides", "design": {"base": "Si", "second": "B", "second_percent": 16, "third": null, "third_percent": 0, "fourth": null, "fourth_percent": 0, "nitrogen": 74}, "nominal_atomic_percent": {"B": 6.66, "N": 43.19, "O": 15.17, "Si": 34.98}, "method": "One cell of this glass, which learned potentials quenched from the melt and DFT then relaxed. One cell's values scatter about the glass's. Springs kept the hot anions from pairing. So fast a quench leaves more disorder than a real glass has, and the composition may really crystallise or unmix. VASP then calculated the cells in r²SCAN+rVV10 at one k-point, without spin. A learned potential proposes how the ions follow a strain or a field, and directions in which it slides are pinned. That can leave one cell's modulus a fifth too high. The moduli are Voigt's averages, an upper bound. Neighbours are counted within 1.32 times the cation's usual distance to its three nearest anions, and their means are over the cations. The mean bond length averages each kind of bond's median. The formation energy is from the elements' crystals and molecules, with no correction. The electrons' responses are plain r²SCAN's. The spectrum is of independent electrons on a finer mesh, with the empty bands raised by HSE06's shift. Tauc's line is fitted where α is 30,000 to 200,000 per cm, and no gap is given where it ends well below the cells' lowest transitions. The index is at 633 nm, from ε∞ in a finite field, with that spectrum's dispersion.", "check_against_measurements": {"summary": "Against measurements on dense films and bulk glasses of oxides and oxynitrides, this method's mean error, and its root-mean-square error in a change, were: density 1% low and 5% (45 cases); Young's modulus 18% low and 21% (29 cases); index 1% high and 3% (34 cases); dielectric constant κ 3% low and 37% (76 cases); Tauc gap 13% low and 23% (31 cases, and 1 with no value). Over amorphous materials of all sorts, they were 1% high and 2% for 50 bond lengths, and 1% high and 13% for 53 coordination numbers. No formation energy or thermal conductivity was compared.", "properties": {"density": {"bar": "met", "least_change_taken_as_resolved": "12%"}, "Young's modulus": {"bar": "missed, with an error in a change of 21% (23% among films), against a bar of 11% and 64% for predicting no change", "least_change_taken_as_resolved": "26%"}, "refractive index": {"bar": "missed, with an error in a change of 4.1% among films, against a bar of 3.5% and 19% for predicting no change", "least_change_taken_as_resolved": "7%"}, "dielectric constant κ": {"bar": "missed, with an error in a change of 37% (45% among films), against a bar of 15% and 90% for predicting no change", "least_change_taken_as_resolved": "57%"}, "Tauc gap": {"bar": "missed, with an error in a change of 23%, against a bar of 9% and 39% for predicting no change", "least_change_taken_as_resolved": "26%"}, "mean bond length": {"bar": "missed, with an error in a change of 2.7% among films, against a bar of 2% and 22% for predicting no change", "least_change_taken_as_resolved": "4%"}, "mean coordination number": {"bar": "missed, with an error in a change of 13% (15% among films), against a bar of 10% and 69% for predicting no change", "least_change_taken_as_resolved": "17%"}}}, "atoms_in_the_cell": {"B": 7, "N": 43, "O": 16, "Si": 35}, "density_g_per_cm3": 2.844, "youngs_modulus_gpa": 204.968, "mean_coordination": 3.857, "mean_bond_length_angstrom": 1.682, "formation_energy_ev_per_atom": -1.446, "bulk_modulus_gpa": 138.032, "shear_modulus_gpa": 81.823, "failures": [], "structure_from_the_learned_potential": {"cubic_cell_side_angstrom": 10.392, "positions_angstrom": {"B": [[9.025, 2.229, 6.775], [1.104, 4.735, 0.247], [3.717, 8.753, 4.422], [1.123, 5.465, 2.664], [7.876, 4.608, 1.327], [3.314, 5.316, 9.666], [6.752, 1.688, 5.324]], "N": [[5.111, 5.771, 4.04], [5.927, 6.942, 1.244], [7.456, 5.89, 9.157], [2.6, 8.598, 3.618], [4.773, 8.913, 5.143], [3.311, 0.818, 2.687], [0.93, 9.92, 1.991], [6.496, 9.51, 2.598], [5.456, 1.841, 6.052], [0.222, 5.291, 9.591], [3.773, 3.186, 7.809], [2.359, 5.708, 3.397], [9.632, 9.524, 6.823], [6.903, 4.424, 2.402], [4.805, 5.017, 9.608], [0.517, 7.96, 8.146], [3.844, 2.127, 0.161], [7.966, 1.386, 6.122], [8.191, 3.848, 0.112], [9.042, 8.581, 2.681], [10.356, 1.941, 6.592], [3.681, 3.214, 3.008], [0.234, 6.486, 3.153], [7.586, 6.861, 3.515], [6.176, 2.384, 8.861], [6.264, 9.887, 7.443], [2.77, 6.456, 9.027], [10.027, 9.942, 9.907], [6.922, 1.842, 3.853], [5.856, 1.616, 1.434], [0.794, 4.446, 1.659], [3.766, 4.299, 5.426], [5.375, 7.608, 8.997], [8.034, 8.335, 8.688], [2.014, 1.045, 8.283], [6.031, 4.683, 6.95], [2.481, 9.783, 0.079], [4.392, 0.692, 8.704], [8.659, 5.838, 1.257], [0.766, 7.534, 0.455], [6.084, 9.848, 10.327], [7.531, 9.341, 5.04], [8.452, 3.34, 7.63]], "O": [[8.649, 0.631, 1.836], [1.1, 7.481, 5.513], [8.39, 1.393, 9.571], [7.812, 4.084, 5.036], [4.107, 6.622, 6.685], [1.049, 2.319, 3.364], [9.122, 3.161, 2.919], [2.675, 1.874, 5.436], [9.763, 0.198, 4.288], [6.572, 7.409, 6.599], [4.115, 8.842, 1.685], [2.449, 4.498, 10.346], [0.074, 2.06, 0.818], [8.555, 5.932, 6.806], [1.637, 9.977, 6.145], [3.222, 8.814, 7.872]], "Si": [[9.56, 9.046, 8.494], [9.432, 0.914, 0.299], [2.74, 9.691, 2.048], [4.203, 2.072, 1.824], [5.647, 8.75, 1.299], [9.106, 6.883, 2.536], [4.933, 5.516, 5.822], [8.933, 5.373, 10.027], [9.888, 9.986, 2.801], [6.897, 0.776, 2.481], [7.565, 8.563, 3.544], [1.6, 7.212, 3.972], [2.59, 1.995, 3.671], [6.186, 8.908, 6.005], [6.306, 6.025, 2.81], [3.705, 4.752, 3.767], [5.936, 6.305, 9.994], [6.443, 8.991, 8.904], [8.79, 10.352, 5.61], [2.961, 10.038, 8.904], [0.909, 9.17, 0.415], [3.95, 2.804, 6.112], [5.67, 1.065, 7.585], [3.228, 2.053, 8.97], [5.367, 1.145, 10.211], [3.9, 7.36, 8.118], [7.661, 3.398, 3.57], [1.322, 1.093, 6.71], [7.653, 6.916, 7.757], [0.152, 2.988, 2.17], [7.853, 2.859, 9.166], [0.731, 8.654, 6.567], [1.08, 6.869, 9.367], [5.249, 3.938, 8.346], [7.748, 4.51, 6.611]]}}, "structure_relaxed_by_dft": {"cubic_cell_side_angstrom": 10.382, "positions_angstrom": {"B": [[9.022, 2.233, 6.765], [1.099, 4.698, 0.226], [3.705, 8.756, 4.411], [1.126, 5.461, 2.648], [7.878, 4.593, 1.342], [3.318, 5.287, 9.654], [6.745, 1.685, 5.328]], "N": [[5.11, 5.776, 4.046], [5.926, 6.938, 1.243], [7.448, 5.889, 9.151], [2.586, 8.589, 3.612], [4.768, 8.923, 5.125], [3.316, 0.818, 2.685], [0.936, 9.898, 1.986], [6.486, 9.502, 2.592], [5.442, 1.846, 6.048], [0.219, 5.266, 9.566], [3.77, 3.195, 7.81], [2.359, 5.698, 3.396], [9.622, 9.508, 6.812], [6.894, 4.42, 2.406], [4.808, 5.004, 9.613], [0.507, 7.939, 8.136], [3.85, 2.134, 0.171], [7.959, 1.386, 6.123], [8.178, 3.84, 0.116], [9.03, 8.578, 2.671], [10.353, 1.969, 6.547], [3.685, 3.212, 3.023], [0.24, 6.487, 3.142], [7.583, 6.858, 3.517], [6.176, 2.383, 8.855], [6.234, 9.875, 7.436], [2.773, 6.439, 9.033], [10.022, 9.921, 9.898], [6.916, 1.835, 3.858], [5.866, 1.629, 1.427], [0.803, 4.437, 1.647], [3.763, 4.304, 5.434], [5.372, 7.594, 8.976], [8.016, 8.327, 8.683], [2.008, 1.051, 8.277], [6.032, 4.682, 6.947], [2.483, 9.776, 0.085], [4.383, 0.712, 8.696], [8.661, 5.828, 1.265], [0.766, 7.511, 0.442], [6.047, 9.841, 10.311], [7.517, 9.356, 5.029], [8.452, 3.346, 7.631]], "O": [[8.636, 0.624, 1.824], [1.106, 7.471, 5.515], [8.39, 1.383, 9.553], [7.814, 4.077, 5.035], [4.094, 6.625, 6.682], [1.052, 2.307, 3.365], [9.112, 3.151, 2.909], [2.666, 1.879, 5.432], [9.761, 0.191, 4.28], [6.563, 7.402, 6.575], [4.105, 8.825, 1.678], [2.444, 4.444, 10.298], [0.075, 2.05, 0.817], [8.554, 5.939, 6.803], [1.634, 9.973, 6.144], [3.211, 8.81, 7.87]], "Si": [[9.545, 9.028, 8.484], [9.426, 0.904, 0.294], [2.739, 9.685, 2.046], [4.211, 2.08, 1.83], [5.639, 8.742, 1.297], [9.096, 6.882, 2.538], [4.933, 5.523, 5.826], [8.922, 5.368, 10.024], [9.885, 9.973, 2.794], [6.883, 0.777, 2.485], [7.553, 8.56, 3.542], [1.599, 7.198, 3.972], [2.593, 1.991, 3.675], [6.178, 8.91, 5.992], [6.3, 6.022, 2.81], [3.704, 4.752, 3.781], [5.93, 6.302, 9.987], [6.426, 8.984, 8.895], [8.788, 10.353, 5.604], [2.961, 10.041, 8.896], [0.915, 9.148, 0.409], [3.942, 2.81, 6.118], [5.668, 1.069, 7.576], [3.217, 2.068, 8.973], [5.366, 1.158, 10.201], [3.888, 7.354, 8.12], [7.653, 3.392, 3.57], [1.313, 1.104, 6.708], [7.635, 6.911, 7.748], [0.159, 2.981, 2.171], [7.855, 2.853, 9.156], [0.734, 8.645, 6.566], [1.076, 6.837, 9.347], [5.252, 3.934, 8.344], [7.751, 4.513, 6.606]]}}, "run_times": ["melt and quench on the learned potential PET-MAD-S 1.6, 6 runs (101 to 103 atoms): 6,963 to 10,340 s each on 4 vCPUs (AMD EPYC).", "r²SCAN+rVV10 relaxation in VASP, 6 runs (101 to 103 atoms): 222 to 367 s each on 16 vCPUs (AMD EPYC, Intel Xeon).", "r²SCAN response to a field in VASP, 4 runs (101 to 103 atoms): 646 to 975 s each on 16 vCPUs (AMD EPYC).", "r²SCAN+rVV10 force constants in VASP, 4 runs (101 to 103 atoms): 322 to 712 s each on 16 vCPUs (AMD EPYC, Intel Xeon).", "r²SCAN+rVV10 elastic constants in VASP, 6 runs (101 to 103 atoms): 466 to 764 s each on 16 vCPUs (AMD EPYC, Intel Xeon).", "HSE06 levels in VASP, 4 runs (101 to 103 atoms): 82 to 174 s each on 16 vCPUs (AMD EPYC).", "r²SCAN optical spectrum in VASP, 4 runs (101 to 103 atoms): 489 to 578 s each on 16 vCPUs (AMD EPYC)."]}